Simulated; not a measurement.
{"formula": "BaEu2Si3O10", "space_group": "P2_1/m", "property": "band gap", "method": {"name": "HSE06, without phonons or spin–orbit coupling", "program": "dft", "known_error": "We have no test on trivalent europium, whose empty 4f level may set the gap, and in our tests on three chalcogenides of divalent europium, whose gaps start from 4f levels, HSE06 was 1 to 1.5 eV narrower than the measured gap."}, "notes": ["HSE06 with spin–orbit coupling isn't set up here for magnets.", "Spin–orbit coupling, which is left out, splits a partly filled f shell, and may change this gap markedly.", "The remaining notes are on the crystal's structure and ground state.", "r²SCAN puts Eu's filled 4f levels too high, which narrows the gap of a compound of divalent Eu or closes it, and its volume can be 5% too small. It also binds trivalent Eu too weakly, by about 0.6 eV for each Eu atom beyond its usual error, in our test against measurement.", "r²SCAN can choose the wrong magnetic order, or give one to a crystal that really has none."], "caution": "The crystal's structure or ground state is in some doubt; see the notes after the results.", "values": {"band_gap_eV": 3.38, "gap_type": "direct", "valence_top_at": "Γ", "conduction_bottom_at": "Γ", "least_direct_gap_eV": 3.38, "band_gap_with_spin_orbit_eV": null}, "structure": {"cell": {"a": 5.51, "b": 12.16, "c": 6.94, "beta": 106.08}, "sites": [["Ba", "2e", 0.2336, 0.25, 0.4886], ["Eu", "4f", 0.1667, 0.5963, 0.1849], ["Si", "2e", 0.4109, 0.25, 0.0159], ["Si", "4f", 0.3051, 0.5637, 0.7108], ["O", "2e", 0.1238, 0.25, 0.8738], ["O", "2e", 0.6146, 0.25, 0.8877], ["O", "4f", 0.1054, 0.5559, 0.8467], ["O", "4f", 0.1702, 0.6262, 0.5038], ["O", "4f", 0.4185, 0.0549, 0.6825], ["O", "4f", 0.4495, 0.1416, 0.1647]], "relaxed_in": "r²SCAN", "starting_structure": "a guess, made by putting other elements into another crystal's structure, and relaxing or resizing it with learned potentials"}, "ground_state": {"method": "r²SCAN", "program": "dft", "energy_above_hull_meV_per_atom": 8, "band_gap_eV": 0.5, "magnetic_order": "ferromagnetic", "kind_of_order_is_decided_in_this_method": false}, "notes_on_the_results": {"notes": ["Both edges belong to the majority spin.", "The remaining notes are on the crystal's structure and ground state.", "Its Eu has a moment of about 6 μB, which marks it as trivalent, or nearly so. The real trivalent ion has no moment in its ground state, since its orbital moment, which is left out here, cancels its spin. r²SCAN also puts its one empty majority-spin 4f level at or just above the Fermi level, which closes any real gap or makes it far too narrow.", "The magnetic order is undecided, since the lowest states are too close to rank with confidence.", "The gap depends on the order: in r²SCAN and on the same k-points, another state, with opposed spins and no net moment, has a gap that is 0.06 eV wider."]}, "run_times": {"this_property": ["HSE06 single point with band energies (32 atoms, 18 k-points, bands at 8 k-points, spin-polarised): 2.9 min on 16 vCPUs (Intel Xeon)."]}}